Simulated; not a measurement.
{"formula": "CrZn5", "space_group": "Cmmm", "property": "Bader charges", "method": {"name": "r²SCAN, with Bader's analysis of the density", "program": "our DFT code", "known_error": "In our tests on over 100 crystals, our DFT code's and VASP's mean charges of an element differed by 0.01 e in the median, and by about 0.3 e at most, in perchlorates, where our DFT code's match a calculation with all the electrons."}, "notes": ["Sites are numbered by element in the order of the structure's list, and are given only where an element's atoms differ by 0.05 e or more.", "A Bader charge is not an oxidation state: in a salt it's usually smaller, and in an alloy it also counts how the atoms share the space.", "Our own script averages the atoms' charges, and gives any maximum of the density on a bond between two like atoms of a non-metal or metalloid to those atoms.", "Electrons between the atoms, as in an electride, count as an atom's unless the density has a maximum there.", "The remaining notes are on the crystal's structure and ground state.", "r²SCAN puts the magnetic metals Cr, Fe and Co too low in energy beside many of their compounds, so one that has been made can seem unstable, most of all where that element is among its competing phases.", "A non-collinear magnetic order, of which none was calculated, may be lower.", "r²SCAN can give a metal moments that are too large, or that the real one lacks, and can choose the wrong order."], "caution": "The crystal's structure or ground state is in some doubt; see the notes after the results.", "values": {"mean_charges_e": {"Cr": 0.58, "Zn": -0.12}, "charges_of_unlike_sites_e": {"Zn1": -0.16, "Zn2": -0.09, "Zn3": -0.12}, "mean_basin_volumes_Å3": {"Cr": 12.7, "Zn": 14.5}}, "structure": {"cell": {"a": 3.792, "b": 11.47, "c": 3.911}, "sites": [["Cr", "2a", 0, 0, 0], ["Zn", "2c", 0.5, 0, 0.5], ["Zn", "4i", 0, 0.3291, 0], ["Zn", "4j", 0, 0.1638, 0.5]], "relaxed_in": "r²SCAN", "starting_structure": "a calculated one from the Alexandria database"}, "ground_state": {"method": "r²SCAN", "program": "our DFT code", "energy_above_hull_meV_per_atom": 53, "magnetic_order": "antiferromagnetic"}, "notes_on_the_results": {"notes": ["The remaining notes are on the crystal's structure and ground state.", "In its magnetic order, a distortion strains the crystal by up to 0.9% and shifts atoms by up to 0.01 Å, which is averaged out in the structure that is given."]}, "run_times": {"this_property": ["Our DFT code, r²SCAN single point with Bader charges (12 atoms, 528 k-points, spin-polarised): 32 s on 16 vCPUs (AMD EPYC)."]}}